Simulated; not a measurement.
{"formula": "Na2SnSiS4", "space_group": "Pmn2_1", "property": "orbital make-up of the electronic states", "method": {"name": "r²SCAN+rVV10, with Löwdin's projections of the states", "program": "our DFT code", "known_error": "In our tests on 61 crystals, our DFT code and VASP agreed within 0.05 eV on a centre and 1 point on a share nine times in ten, but another choice of orbitals often changes a share by 10 to 60% of itself, and typically moves a centre by 0.1 eV, or by 0.3 for an early metal's d and 0.7 for a metal's p."}, "notes": ["Our DFT code projects the states on free atoms' orbitals, made orthogonal by Löwdin's method, and our own script averages over energy, so counts and shares are approximate.", "A shell's centre is the mean energy of the middle 80% of its filled states, over all its element's atoms, and its marks are the means around their 10% and 90% points. Its count includes its share of the bonds, so a formally empty shell has one too.", "Energies are from the valence-band top, and states are counted down to −17 eV. A shell may have gaps between its marks, so its centre is a mean and needn't be a level. Weight in a distant band can pull a mark far out, and the centre too.", "The shares of the highest filled and the lowest empty state are means over any states that are degenerate with them. Those within 0.3 eV can differ, since a flatter band nearby can outweigh that state.", "The rest of the states lies in shells that aren't named, such as most elements' outer s, or in no orbital, as between the atoms. Most metals' empty p shells aren't projected on, so their neighbours' counts and shares take in part of that weight.", "These states are calculated without spin–orbit coupling, which would split Sn 5p.", "The remaining notes are on the crystal's structure and ground state.", "The gap in r²SCAN+rVV10 is typically 20 to 30% too narrow, by our tests."], "values": {"filled_shells": {"Sn 5s": {"electrons_per_atom": 1.8, "centre_eV": -5.18, "lower_mark_eV": -9.1, "upper_mark_eV": -0.6}, "Sn 5p": {"electrons_per_atom": 1.8, "centre_eV": null, "lower_mark_eV": null, "upper_mark_eV": -0.7}, "Si 3p": {"electrons_per_atom": 2.2, "centre_eV": null, "lower_mark_eV": null, "upper_mark_eV": -2.7}, "S 3p": {"electrons_per_atom": 4.8, "centre_eV": -2.23, "lower_mark_eV": -5.3, "upper_mark_eV": -0.7}}, "shares_within_0.3_eV_of_the_valence_band_top_percent": {"S 3p": 69, "Sn 5s": 14, "Sn 5p": 11, "Si 3p": 1, "the rest": 4}, "shares_within_0.3_eV_of_the_conduction_band_bottom_percent": {"Sn 5p": 45, "S 3p": 16, "Si 3p": 9, "Sn 5s": 3, "the rest": 26}, "shares_of_the_highest_filled_state_percent": {"S 3p": 68, "Sn 5s": 17, "Sn 5p": 11, "Si 3p": 1, "the rest": 4}, "shares_of_the_lowest_empty_state_percent": {"Sn 5p": 44, "S 3p": 17, "Si 3p": 9, "Sn 5s": 3, "the rest": 26}}, "structure": {"cell": {"a": 9.347, "b": 7.005, "c": 5.858}, "sites": [["Na", "4b", 0.2399, 0.1793, 0], ["Sn", "2a", 0, 0.7337, 0.014], ["Si", "2a", 0, 0.3557, 0.5624], ["S", "2a", 0, 0.3843, 0.9288], ["S", "2a", 0, 0.6483, 0.4495], ["S", "4b", 0.1895, 0.2064, 0.4769]], "relaxed_in": "r²SCAN+rVV10", "starting_structure": "a calculated one from the Alexandria database"}, "ground_state": {"method": "r²SCAN+rVV10", "program": "our DFT code", "energy_above_hull_meV_per_atom": 47, "magnetic_order": "none"}, "notes_on_the_results": {"notes": ["Part of Sn 5p lies far down, among the s bands, which pull its lower mark down to −11.3 eV, and can pull its centre too, which comes out at −3.45 eV, so neither is given as a value.", "Part of Si 3p lies far down, among the s bands, which pull its lower mark down to −12.5 eV, and can pull its centre too, which comes out at −6.72 eV, so neither is given as a value."]}, "run_times": {"this_property": ["Our DFT code, r²SCAN+rVV10 single point with density of states (16 atoms, 60 k-points, 480-point k-mesh for the density of states): 58 s on 16 vCPUs (Intel Xeon)."]}}